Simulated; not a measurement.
{"formula": "Ba2ZnOsO6", "space_group": "Fm-3m", "property": "electric field gradients and quadrupole couplings", "method": {"name": "r²SCAN", "program": "dft", "known_error": "In our tests on 74 crystals, none a known magnet or with a U, 83 quadrupole couplings lay typically 10% from the measured ones, but small ones can be far off, and in four salts with nearly degenerate d orbitals Fe's Mössbauer splittings were mostly 1.6 to 3 times too large."}, "notes": ["The gradients are for atoms at rest. Vzz is the tensor's principal value of largest size. A coupling is the size of eQVzz/h, for the isotope's tabulated quadrupole moment Q (Stone, IAEA, INDC(NDS)-0833, 2021).", "Spin–orbit coupling is left out, which can move the gradients at and beside Os. In our tests it moved some heavy elements' by next to nothing, and Bi's in Bi₂Se₃ by over half.", "The gradients are those of the magnetic state, whose order, uneven filling of the orbitals or slight distortion can give a site a gradient or an asymmetry that the structure's symmetry forbids. Where it makes a site's atoms differ, the largest is given. An NQR line leaves out the hyperfine field of that order, which would split it.", "The remaining notes are on the crystal's structure and ground state.", "Without a U, r²SCAN can turn an insulating oxide or halide with moments into a metal.", "The magnetic orders were compared without spin–orbit coupling, which is strong on Os, and can change which is lowest.", "r²SCAN can give a metal moments that are too large, or that the real one lacks, and can choose the wrong order."], "caution": "The crystal's structure or ground state is in some doubt; see the notes after the results.", "values": {"sites": {"Ba": {"Vzz_1e21_V_per_m2": 0.0}, "Zn": {"Vzz_1e21_V_per_m2": 0.0}, "Os": {"Vzz_1e21_V_per_m2": 0.0}, "O": {"Vzz_1e21_V_per_m2": 7.12, "asymmetry": 0.0, "Vzz_axis": "along ⟨100⟩ (along its bonds to Os and Zn)", "isotope": "17O", "quadrupole_coupling_size_MHz": 4.41, "highest_NQR_line_MHz": 1.32}}}, "structure": {"cell": {"a": 8.092}, "sites": [["Ba", "8c", 0.25, 0.25, 0.25], ["Zn", "4a", 0, 0, 0], ["Os", "4b", 0.5, 0.5, 0.5], ["O", "24e", 0.2613, 0, 0]], "relaxed_in": "r²SCAN", "starting_structure": "a calculated one from the Open Quantum Materials Database"}, "ground_state": {"method": "r²SCAN", "program": "dft", "energy_above_hull_meV_per_atom": 0, "magnetic_order": "ferromagnetic"}, "notes_on_the_results": {"notes": ["Among the atoms of O, Vzz lies along 3 different directions.", "By Löwdin's projections, O's p orbital along the axis of Vzz holds 1.58 electrons, and the two across it 1.70 each on average. These counts move charge from anions to cations, so they compare only between sites with like neighbours, and to about 0.03 electron. In our tests an imbalance of under 0.2 electron followed the gradient poorly.", "The remaining notes are on the crystal's structure and ground state.", "The Os ions lie on a symmetry axis and, by a rough count from the net moment, may have their d level partly filled. Uniform strains that split it led to no clearly lower state, but no run started from a Jahn–Teller distortion that alternates from ion to ion. So r²SCAN could have missed a gap that needs such a distortion, or an order of the orbitals or charges."]}, "run_times": {"this_property": ["r²SCAN single point with electric field gradients (10 atoms, 14×14×14 k-mesh, spin-polarised): 18 s on 16 vCPUs (AMD EPYC).", "r²SCAN single point with electric field gradients (10 atoms, 11×11×11 k-mesh, spin-polarised): 26 s on 4 vCPUs (AMD EPYC).", "r²SCAN single point (10 atoms, 1,024 k-points, spin-polarised): 21 s on 4 vCPUs (AMD EPYC).", "Together these used 7.9 vCPU-minutes."]}}